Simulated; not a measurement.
{"property": "adsorption energy", "adsorbate": "N2", "adsorbate_name": "nitrogen", "adsorbate_formula": "N2", "surface": "bare Ir(111)", "series": ["Adsorption of light diatomic gases on bare Ir(111), changing the molecule", "Adsorption of N2 on the close-packed faces of bare metals, changing the metal"], "definition": "The energy of the slab with one adsorbate, less those of the relaxed clean slab and the free adsorbate, so that a negative one means binding. It has no zero-point, thermal or spin–orbit term.", "method": "Plane-wave PAW DFT, with a dipole correction and Gaussian smearing of 0.2 eV, extrapolated to none. r²SCAN+rVV10 relaxed the slabs at a cutoff of 570 eV with a shifted 2×2 mesh, and their energies are single points with a shifted 3×3 mesh. rev-vdW-DF2, vdW-DF2 and RPBE each relaxed the lowest structure and its references again, with no search of its own (so a looser form may be lower in it) and with the slab scaled to its own lattice, at 510 eV (570 for vdW-DF2). The free adsorbate is in a box, at Γ with 0.01 eV of smearing. The DFT code's cutoffs are the middle of a smooth edge, and its single points have its search for lower electronic states. The slab's runs have no spin.", "slab": "The slab was cut from the bulk crystal, with 4 atomic layers. The lowest 2 are held at the bulk's places. Its cell has 64 Ir, and one adsorbate on one side, which is 0.98 per nm².", "search": "The learned potential PET-MAD with D3 and another learned potential proposed poses from 208 starts and 24 further moves. DFT took a few steps in 6 trials, and went on to relax 2. The search was for the whole molecule, and didn't look for its reactions, whose products may lie much lower. Starts were put in contact, so a barrier may lie between the gas and a structure here.", "known_errors": "Against 16 measured energies of NH₃ and small organic molecules on Cu, Ag, Au and Pt, r²SCAN+rVV10 failed our check. It missed them by 0.22 eV on average (31% of their mean), always binding too strongly, and changes between like cases by 0.22 eV (42%). The other methods' errors in the energies were 11% in rev-vdW-DF2, 34% in vdW-DF2 and 55% in RPBE (4 cases). Against the RPA on its own structures, on Cu, Ru, Mo and TiN, r²SCAN+rVV10 bound molecules more strongly by 0.42 eV on average (44%, in 38 cases), and atoms and radicals by 0.45 eV (12%, in 17). rev-vdW-DF2 did so by 21% and 13%. In 70 random cases, two searches that were at least as thorough as this one differed by over 0.05 eV in five (by up to 1.2 eV, or about 50%), and in a sixth only one of them found a minimum with the molecule whole. So a lower structure is missed in a few per cent or more. In 25 cases, 1.3 to 2 times the area moved the energy by 0.02 eV on average (1%), and 0.19 at most. On ten metallic faces two more held layers moved CO's and O's energies by 0.06 eV on average (2%), and by 0.13 at most. ", "in_r²SCAN+rVV10": {"geometry": {"about": "A bond here is a distance within 0.4 Å of the sum of two covalent radii, or 0.3 Å with H.", "binding": "1 of its N is bonded to 1 Ir of the surface.", "bonds_to_the_surface": {"adsorbate N to surface Ir": {"ang": [1.92], "bond_index_ICOBI": [0.58]}}, "height_of_its_lowest_N_over_the_outermost_Ir_ang": 2.08, "its_most_changed_bonds_free_and_adsorbed_ang": {"N–N": [[1.092, 1.109]]}, "largest_move_in_the_slab_but_for_H_ang": {"Ir": 0.16}, "shortest_distance_to_its_periodic_images_ang": 10.84}, "parts_of_the_energy_eV": {"straining_the_slab": 0.18, "straining_the_adsorbate": 0.02, "joining_the_two_in_those_shapes": -0.86}, "rVV10's_term_within_the_whole_eV": -0.16, "bader_charges_e": {"net_on_the_adsorbate's_atoms": -0.16, "at_its_closest_bonds_before_and_after": {"adsorbate N": [0.0, -0.28], "surface Ir": [-0.07, 0.18]}}, "dipole_of_the_free_adsorbate_debye": 0.0, "work_function_clean_and_covered_eV": [5.63, 5.53], "d_band_centre_of_the_clean_site_from_the_fermi_level_eV": {"Ir": -2.32}, "vibrations": {"about": "Harmonic and unscaled. The slab is fixed. Modes against the surface are rough, and those under 100 cm⁻¹ aren't listed.", "free_per_cm": [2430], "adsorbed_per_cm": [2235, 393, 392, 383], "change_of_zero_point_energy_on_adsorption_eV": 0.07}, "other_relaxed_structures": [{"binding": "No atom of it is within bonding distance of the surface, and it has no ordinary hydrogen bond.", "energy_from_the_same_zero_eV": -0.12}], "structure": {"about": "In Å, from the slab's nearest atom, with z along the outward normal.", "cell_ang": [[10.844, 0.0, 0.0], [-5.422, 9.391, 0.0], [0.0, 0.0, 24.0]], "adsorbate": ["N -0.01 0.01 3.03", "N 0.00 0.00 1.92"], "nearest_atoms_of_the_slab": ["Ir 0.00 0.00 0.00", "Ir -1.37 2.38 -0.17", "Ir -2.74 0.00 -0.17", "Ir 1.36 2.37 -0.17", "Ir -1.37 -2.37 -0.17", "Ir 2.74 0.00 -0.17", "Ir 1.37 -2.37 -0.17", "Ir -1.34 0.78 -2.31", "Ir 1.34 0.78 -2.31", "Ir 0.00 -1.55 -2.31"]}}, "as_the_other_functionals_relaxed_it": {"rev-vdW-DF2": {"lattice_longer_by_percent": 0.6, "bond_from_its_N_to_Ir_ang": 1.93}, "vdW-DF2": {"lattice_longer_by_percent": 4.0, "bond_from_its_N_to_Ir_ang": 1.99}, "RPBE": {"lattice_longer_by_percent": 1.4, "bond_from_its_N_to_Ir_ang": 1.94}}, "orbital_levels_from_the_vacuum_eV": {"about": "An empty level within 1.2 eV of the vacuum is left out.", "r²SCAN+rVV10": {"free_adsorbate": {"highest_filled": -10.7, "lowest_empty": -1.54}}}, "runs_below": "They are those on the slab with its adsorbate, and any that ran out of memory. The references' had like inputs, and are left out with their warnings. The first steps were stopped after six on purpose, which the DFT code can call a failure.", "run_times": ["relaxations with a learned potential, and not DFT (66 atoms): 13 s on one shared H100.", "search for poses with the learned potential PET-MAD-S 1.6.0 and D3 (66 atoms): 318 s on 16 vCPUs (Intel Xeon).", "r²SCAN+rVV10 first steps from several poses in the DFT code, 2 runs (66 atoms): 607 to 935 s each on 8 vCPUs (Intel Xeon).", "r²SCAN+rVV10 forces at displaced structures, for vibrations, in the DFT code (66 atoms): 683 s on 8 vCPUs (AMD EPYC).", "r²SCAN+rVV10 single point, 2 runs (66 atoms): 252 to 617 s each on 8 vCPUs (AMD EPYC).", "rev-vdW-DF2 relaxation (66 atoms): 373 s on 8 vCPUs (Intel Xeon).", "rev-vdW-DF2 single point (66 atoms): 111 s on 8 vCPUs (Intel Xeon).", "vdW-DF2 relaxation (66 atoms): 119 s on 8 vCPUs (AMD EPYC).", "vdW-DF2 single point (66 atoms): 247 s on 8 vCPUs (Intel Xeon).", "RPBE relaxation (66 atoms): 96 s on 8 vCPUs (Intel Xeon).", "RPBE single point (66 atoms): 66 s on 8 vCPUs (AMD EPYC)."]}